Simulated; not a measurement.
{"material": "amorphous Al₅₈Y₃₀Hf₁₂ oxynitride with 24% N", "family": "amorphous high-κ oxides", "design": {"base": "Al", "second": "Hf", "second_percent": 12, "third": "Y", "third_percent": 30, "fourth": null, "fourth_percent": 0, "nitrogen": 24}, "nominal_atomic_percent": {"Al": 24.24, "Hf": 5.01, "N": 13.97, "O": 44.24, "Y": 12.54}, "method": "One cell of this glass, which learned potentials quenched from the melt and DFT then relaxed. One cell's values scatter about the glass's. Springs kept the hot anions from pairing. So fast a quench leaves more disorder than a real glass has, and the composition may really crystallise or unmix. VASP then calculated the cells in r²SCAN+rVV10 at one k-point, without spin. A cell counts as relaxed if no force is over 0.15 eV/Å. A learned potential proposes how the ions follow a strain or a field, and directions in which it slides are pinned. That can leave one cell's modulus a fifth too high. The moduli are Voigt's averages, an upper bound. Neighbours are counted within 1.32 times the cation's usual distance to its three nearest anions, and their means are over the cations. The mean bond length averages each kind of bond's median. The formation energy is from the elements' crystals and molecules, whose runs had their own cutoff and k-meshes, with no correction. The electrons' responses are plain r²SCAN's. The spectrum is of independent electrons on a finer mesh, with the empty bands raised by HSE06's shift. Tauc's line is fitted where α is 30,000 to 200,000 per cm, and no gap is given where it ends well below the cells' lowest transitions. The index is at 633 nm, from ε∞ in a finite field, with that spectrum's dispersion.", "check_against_measurements": {"summary": "Against measurements on dense films and bulk glasses of oxides and oxynitrides, this method's mean error, and its root-mean-square error in a change, were: density 1% low and 5% (45 cases); Young's modulus 18% low and 21% (29 cases); index 1% high and 3% (34 cases); dielectric constant κ 3% low and 37% (76 cases); Tauc gap 13% low and 23% (31 cases, and 1 with no value). Over amorphous materials of all sorts, they were 1% high and 2% for 50 bond lengths, and 1% high and 13% for 53 coordination numbers. No formation energy or thermal conductivity was compared.", "properties": {"density": {"bar": "met", "least_change_taken_as_resolved": "12%"}, "Young's modulus": {"bar": "missed, with an error in a change of 21% (23% among films), against a bar of 11% and 64% for predicting no change", "least_change_taken_as_resolved": "26%"}, "refractive index": {"bar": "missed, with an error in a change of 4.1% among films, against a bar of 3.5% and 19% for predicting no change", "least_change_taken_as_resolved": "7%"}, "dielectric constant κ": {"bar": "missed, with an error in a change of 37% (45% among films), against a bar of 15% and 90% for predicting no change", "least_change_taken_as_resolved": "57%"}, "Tauc gap": {"bar": "missed, with an error in a change of 23%, against a bar of 9% and 39% for predicting no change", "least_change_taken_as_resolved": "26%"}, "mean bond length": {"bar": "missed, with an error in a change of 2.7% among films, against a bar of 2% and 22% for predicting no change", "least_change_taken_as_resolved": "4%"}, "mean coordination number": {"bar": "missed, with an error in a change of 13% (15% among films), against a bar of 10% and 69% for predicting no change", "least_change_taken_as_resolved": "17%"}}}, "atoms_in_the_cell": {"Al": 25, "Hf": 5, "N": 14, "O": 46, "Y": 13}, "density_g_per_cm3": 4.753, "youngs_modulus_gpa": 117.44, "mean_coordination": 4.93, "mean_bond_length_angstrom": 2.038, "formation_energy_ev_per_atom": -2.969, "static_dielectric_constant": 15.111, "refractive_index": 1.968, "tauc_gap_ev": 4.445, "bulk_modulus_gpa": 96.716, "shear_modulus_gpa": 45.252, "electronic_dielectric_constant": 3.75, "hse06_gap_between_levels_at_gamma_ev": 4.123, "failures": [], "structure_from_the_learned_potential": {"cubic_cell_side_angstrom": 10.86, "positions_angstrom": {"Al": [[7.49, 4.188, 9.99], [6.076, 5.485, 1.609], [2.931, 3.667, 9.884], [0.519, 7.409, 10.12], [3.748, 7.274, 3.022], [7.459, 10.776, 9.662], [10.567, 10.106, 5.364], [5.607, 9.853, 7.594], [2.678, 3.427, 2.616], [4.208, 4.956, 5.024], [10.213, 3.851, 5.923], [0.213, 1.631, 3.368], [9.384, 5.707, 8.483], [4.857, 10.224, 2.993], [5.216, 2.369, 3.948], [6.101, 7.89, 4.804], [9.121, 1.802, 0.758], [2.777, 5.869, 0.914], [2.001, 2.264, 7.549], [1.301, 8.722, 3.684], [8.331, 7.243, 2.637], [2.484, 8.989, 1.051], [3.377, 7.021, 9.512], [8.234, 7.318, 10.819], [7.869, 0.671, 6.598]], "Hf": [[3.516, 7.818, 6.404], [0.732, 5.338, 3.538], [7.373, 3.917, 6.704], [6.709, 7.097, 8.135], [10.786, 4.717, 0.269]], "N": [[9.8, 5.993, 2.948], [0.833, 0.225, 4.363], [0.149, 5.787, 9.351], [9.153, 3.519, 10.792], [7.007, 7.106, 1.288], [8.778, 10.257, 5.689], [3.958, 8.855, 2.134], [9.428, 1.382, 2.5], [7.856, 6.023, 9.532], [2.217, 7.439, 0.107], [1.59, 4.702, 1.661], [3.855, 2.224, 10.406], [2.354, 7.492, 8.075], [9.204, 4.081, 7.688]], "O": [[6.74, 1.903, 3.239], [6.631, 3.308, 8.589], [5.842, 10.718, 1.622], [1.132, 3.356, 10.207], [10.795, 8.414, 4.711], [0.336, 5.448, 5.684], [2.685, 10.195, 10.669], [8.045, 9.193, 10.454], [5.293, 3.562, 5.288], [3.381, 5.326, 10.151], [8.75, 9.014, 2.467], [2.901, 3.664, 8.138], [0.562, 2.969, 6.924], [3.348, 1.542, 6.802], [8.682, 4.649, 5.252], [2.734, 8.821, 4.851], [3.458, 5.783, 6.377], [10.387, 0.872, 10.752], [6.755, 4.798, 3.016], [5.545, 8.187, 6.501], [7.609, 1.186, 0.025], [4.362, 3.002, 2.505], [10.74, 3.305, 4.174], [7.607, 7.308, 4.275], [5.983, 9.466, 4.088], [1.651, 2.018, 2.325], [4.717, 6.759, 4.417], [6.272, 4.177, 0.394], [6.527, 5.747, 6.77], [0.483, 9.945, 6.966], [9.952, 7.296, 0.415], [5.081, 7.547, 9.39], [7.19, 9.074, 8.06], [4.293, 6.045, 1.811], [1.362, 1.156, 8.747], [3.8, 9.767, 7.305], [6.123, 0.517, 6.854], [0.073, 9.031, 9.6], [9.06, 7.165, 7.461], [8.071, 2.214, 5.806], [8.566, 0.566, 8.346], [2.767, 4.395, 4.119], [1.06, 9.359, 2.018], [1.973, 7.032, 3.231], [4.311, 0.772, 3.939], [5.699, 10.674, 9.351]], "Y": [[9.444, 9.31, 7.902], [9.394, 6.814, 5.288], [1.838, 1.283, 0.21], [2.803, 0.126, 5.334], [7.894, 10.752, 3.543], [1.929, 9.822, 8.583], [8.366, 3.534, 3.399], [10.033, 9.699, 0.913], [5.638, 2.035, 0.97], [1.604, 5.365, 7.49], [5.67, 8.884, 0.462], [4.924, 1.871, 8.341], [10.167, 2.264, 8.846]]}}, "structure_relaxed_by_dft": {"cubic_cell_side_angstrom": 10.849, "positions_angstrom": {"Al": [[7.476, 4.195, 10.001], [6.049, 5.485, 1.62], [2.906, 3.662, 9.885], [0.531, 7.406, 10.097], [3.727, 7.278, 3.038], [7.447, 10.755, 9.64], [10.553, 10.075, 5.356], [5.601, 9.843, 7.593], [2.678, 3.424, 2.62], [4.228, 4.956, 5.022], [10.207, 3.855, 5.913], [0.22, 1.62, 3.369], [9.374, 5.698, 8.473], [4.862, 10.213, 2.992], [5.214, 2.363, 3.943], [6.101, 7.886, 4.805], [9.11, 1.804, 0.75], [2.769, 5.864, 0.92], [1.997, 2.256, 7.541], [1.286, 8.743, 3.672], [8.313, 7.233, 2.628], [2.484, 8.984, 1.042], [3.379, 7.001, 9.497], [8.225, 7.305, 10.806], [7.861, 0.668, 6.595]], "Hf": [[3.526, 7.805, 6.402], [0.728, 5.34, 3.526], [7.355, 3.9, 6.682], [6.727, 7.098, 8.115], [10.745, 4.764, 0.291]], "N": [[9.776, 5.953, 2.909], [0.831, 0.173, 4.324], [0.157, 5.782, 9.327], [9.135, 3.533, 10.804], [6.991, 7.096, 1.283], [8.771, 10.233, 5.689], [3.946, 8.857, 2.144], [9.432, 1.381, 2.49], [7.849, 6.007, 9.527], [2.219, 7.431, 0.104], [1.583, 4.685, 1.66], [3.845, 2.214, 10.394], [2.354, 7.482, 8.065], [9.211, 4.088, 7.651]], "O": [[6.736, 1.908, 3.221], [6.651, 3.309, 8.584], [5.848, 10.7, 1.623], [1.109, 3.362, 10.212], [10.773, 8.387, 4.702], [0.336, 5.454, 5.661], [2.701, 10.186, 10.653], [8.045, 9.179, 10.447], [5.297, 3.544, 5.302], [3.372, 5.317, 10.15], [8.742, 9.002, 2.468], [2.907, 3.644, 8.139], [0.577, 2.976, 6.901], [3.336, 1.52, 6.796], [8.666, 4.647, 5.245], [2.721, 8.79, 4.85], [3.477, 5.768, 6.381], [10.373, 0.879, 10.733], [6.709, 4.797, 3.039], [5.57, 8.185, 6.501], [7.606, 1.179, 0.017], [4.357, 2.994, 2.503], [10.733, 3.287, 4.176], [7.599, 7.29, 4.266], [5.984, 9.461, 4.092], [1.654, 2.013, 2.332], [4.706, 6.768, 4.428], [6.257, 4.179, 0.408], [6.522, 5.74, 6.754], [0.499, 9.928, 6.947], [9.95, 7.265, 0.4], [5.085, 7.536, 9.368], [7.19, 9.092, 8.076], [4.278, 6.047, 1.825], [1.349, 1.158, 8.739], [3.806, 9.745, 7.284], [6.118, 0.523, 6.858], [0.086, 9.031, 9.594], [9.022, 7.168, 7.466], [8.056, 2.205, 5.785], [8.554, 0.577, 8.334], [2.78, 4.394, 4.121], [1.052, 9.347, 1.994], [1.952, 7.035, 3.223], [4.308, 0.769, 3.937], [5.679, 10.657, 9.355]], "Y": [[9.449, 9.321, 7.904], [9.372, 6.806, 5.304], [1.827, 1.278, 0.215], [2.798, 0.111, 5.326], [7.895, 10.756, 3.538], [1.944, 9.826, 8.57], [8.353, 3.545, 3.383], [10.014, 9.695, 0.904], [5.634, 2.03, 0.959], [1.615, 5.342, 7.47], [5.654, 8.882, 0.447], [4.906, 1.886, 8.335], [10.166, 2.281, 8.845]]}}, "run_times": ["melt and quench on the learned potential PET-MAD-S 1.6 (with VASP's single points, to correct its pressure), 6 runs (98 to 103 atoms): 7,004 to 12,800 s each on 4 vCPUs (AMD EPYC).", "r²SCAN+rVV10 relaxation in VASP, 6 runs (98 to 103 atoms): 377 to 837 s each on 16 vCPUs (AMD EPYC, Intel Xeon).", "r²SCAN response to a field in VASP, 4 runs (98 to 103 atoms): 1,336 to 2,513 s each on 16 vCPUs (AMD EPYC).", "r²SCAN+rVV10 force constants in VASP, 4 runs (98 to 103 atoms): 565 to 815 s each on 16 vCPUs (AMD EPYC).", "r²SCAN+rVV10 elastic constants in VASP, 6 runs (98 to 103 atoms): 701 to 1,099 s each on 16 vCPUs (AMD EPYC, Intel Xeon).", "HSE06 levels in VASP, 4 runs (98 to 103 atoms): 195 to 251 s each on 16 vCPUs (AMD EPYC).", "r²SCAN optical spectrum in VASP, 4 runs (98 to 103 atoms): 604 to 1,033 s each on 16 vCPUs (AMD EPYC, Intel Xeon)."]}